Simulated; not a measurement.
{"formula": "LaZn3Ti4O12", "space_group": "Im-3", "property": "orbital make-up of the electronic states", "method": {"name": "r²SCAN+U (U = 1.4 eV on Ti), with Löwdin's projections of the states", "program": "our DFT code", "known_error": "In our tests on eleven compounds of Cr to Ni, VASP's U, which acts on other orbitals than our DFT code's, gave the d states 1 to 9 points more of the valence edge, in one made the lowest empty state another band's, and moved the d states' centre up by up to 0.4 eV and the anion's p down by up to 0.6 in the five where those were compared, while another choice of orbitals often changes a share by 10 to 60% of itself."}, "notes": ["Our DFT code projects the states on free atoms' orbitals, made orthogonal by Löwdin's method, and our own script averages over energy, so counts and shares are approximate.", "A shell's centre is the mean energy of the middle 80% of its filled states, over all its element's atoms, and its marks are the means around their 10% and 90% points. Its count includes its share of the bonds, so a formally empty shell has one too.", "What a shell has below the lowest energy that is counted, as in the 2s bands of N, O and F, is left out, so its count can be short.", "In our tests against measurement (in arXiv:1505.05245 and arXiv:2007.11150), r²SCAN put the d states of Zn and Cd 1.6 to 3.2 eV too high.", "Energies are from the Fermi level, and states are counted down to −12 eV, or −17 for Zn 3d. A shell may have gaps between its marks, so its centre is a mean and needn't be a level. Weight in a distant band can pull a mark far out, and the centre too.", "The U lowers the filled states of the shell that it acts on and raises the empty ones, so these figures depend on its size.", "Densities of states are of both spins, and are converged to about 5%, except beside narrow peaks and in dips. Those at the Fermi level are averaged over about 0.1 eV, so beside a steep edge they take in its tail.", "The rest of the states lies in shells that aren't named, such as most elements' outer s, or in no orbital, as between the atoms. Most metals' empty p shells aren't projected on, so their neighbours' counts and shares take in part of that weight.", "The d shell of La is wide enough to take in part of the neighbours' states, so its weight in the filled states and at the Fermi level can be too high.", "The f shell of La is empty in the free atom, so its count is mixed in from other states, and its weight in the filled states and at the Fermi level depends much on the projection.", "The remaining notes are on the crystal's structure and ground state.", "r²SCAN+U can choose the wrong magnetic order, or give one to a crystal that really has none."], "caution": "The crystal's structure or ground state is in some doubt; see the notes after the results.", "values": {"filled_shells": {"La 5d": {"electrons_per_atom": 1.1, "centre_eV": -5.85, "lower_mark_eV": -8.1, "upper_mark_eV": -4.1}, "La 4f": {"electrons_per_atom": 0.2, "centre_eV": -4.66, "lower_mark_eV": -7.3, "upper_mark_eV": -2.3}, "Zn 3d": {"electrons_per_atom": 9.9, "centre_eV": -7.75, "lower_mark_eV": -8.4, "upper_mark_eV": -5.8}, "Ti 3d": {"electrons_per_atom": 2.0, "centre_eV": -5.82, "lower_mark_eV": -7.9, "upper_mark_eV": -1.6}, "O 2p": {"electrons_per_atom": 5.0, "centre_eV": -5.51, "lower_mark_eV": -7.9, "upper_mark_eV": -3.7}}, "states_at_the_fermi_level_per_eV_per_atom": 0.14, "mean_states_per_eV_per_atom_in_ranges_from_the_fermi_level": {"−1.5 to 0 eV": 0.033, "−0.3 to 0 eV": 0.12, "0 to 0.3 eV": 0.18, "0 to 1.5 eV": 0.68}, "shares_at_the_fermi_level_percent": {"Ti 3d": 84, "O 2p": 12, "La 4f": 2, "La 5d": 1, "the rest": 2}, "states_at_the_fermi_level_per_eV_per_atom_of_its_element": {"La 5d": 0.018, "La 4f": 0.046, "Zn 3d": 0.001, "Ti 3d": 0.59, "O 2p": 0.027}}, "structure": {"cell": {"a": 7.513}, "sites": [["La", "2a", 0, 0, 0], ["Zn", "6b", 0, 0.5, 0.5], ["Ti", "8c", 0.25, 0.25, 0.25], ["O", "24g", 0, 0.1827, 0.3005]], "relaxed_in": "r²SCAN+U (U = 1.4 eV on Ti)", "starting_structure": "a calculated one from the Open Quantum Materials Database"}, "ground_state": {"method": "r²SCAN+U", "program": "our DFT code", "energy_above_hull_meV_per_atom": 60, "magnetic_order": "ferromagnetic"}, "notes_on_the_results": {"notes": ["Within 1.5 eV of the Fermi level the density of states, per eV and atom and averaged over about 0.1 eV, is highest (1.40) at +1.10 eV. It stays above half of that from +0.78 to +1.38 eV. Unaveraged, it is under 0.002, as in a gap or a very light band, from about −2.88 to −0.78 eV.", "The remaining notes are on the crystal's structure and ground state.", "The Ti ions lie on a symmetry axis and, by a rough count from the net moment, may have their d level partly filled, and no run started from a Jahn–Teller distortion that alternates from ion to ion. So r²SCAN+U could have missed a gap that needs such a distortion, or an order of the orbitals or charges.", "The electrons with a U may settle in several states, and this is the lowest that a search found in this cell.", "The ground state's Fermi level lies about 0.8 eV above a gap of about 2.1 eV, with 1 electron between them for every 20 atoms.", "The crystal comes out as a metal with its U, which suits insulators: a U favours moments, and an order of charges or orbitals that would open a gap can be missed."]}, "run_times": {"this_property": ["Our DFT code, r²SCAN+U single point with density of states (20 atoms, 7×7×7 k-mesh, 13×13×13 k-mesh for the density of states, spin-polarised): 85 s on 16 vCPUs (Intel Xeon)."]}}